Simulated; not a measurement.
{"subject": "cubic ZnS with Br on 1.56% of the S sites (4.0×10²⁰ cm⁻³)", "series": ["Dopants on 1.56% of the S sites of cubic ZnS (4.0×10²⁰ cm⁻³)", "Br on S in cubic ZnS"], "host": {"name": "cubic ZnS", "space_group": "F-43m", "conventional_vectors_ang": {"a": [5.39, 0.0, 0.0], "b": [0.0, 5.39, 0.0], "c": [0.0, 0.0, 5.39]}, "about": "Its lattice was relaxed beforehand in our DFT code, with r²SCAN.", "conduction_edge_at": "Γ", "valence_edge_at": "Γ"}, "cell": {"about": "One neutral dopant in a periodic cell with the undoped lattice, so the dopants form an ordered array, all of them substitutional, with no pairs, clusters or compensating defects. It doesn't show whether so much can be dissolved, or how much of it would be active in a real sample. In particular, one neutral dopant can't form a negative DX centre by taking another's electron.", "formula": "Zn64S63Br", "nearest_dopants_apart_ang": 15.2, "vectors_ang": [[0.0, 10.78, 10.78], [10.78, 0.0, 10.78], [10.78, 10.78, 0.0]]}, "structure": {"method": "r²SCAN in VASP 6.6.1 (our patched build), on a k-mesh of 3×3×3, through Γ, with our own optimiser. PBEsol first relaxed 6 starts with no symmetry in a cell of 64 atoms: the dopant on its site, with its neighbours moved out or in, with a bond broken in either of two ways, and shaken. r²SCAN then relaxed the lowest few there, each with the symmetry that it nearly had, and the best once more with no symmetry and a bond stretched. The lowest, and up to three others that might be lower at this concentration, were then relaxed in this cell. A form with less symmetry is taken only if it's lower by about 0.03 eV. In r²SCAN, a dopant whose valence differs from the replaced atom's began with a moment, and unless one is given lost it, or was lower without it. A hybrid's own relaxation, which wasn't run, might trap a carrier that this leaves free.", "site": "S site, beside 4 Zn", "point_group": "-43m", "keeps_the_site's_symmetry": true, "dopant's_move_ang": 0.0, "bonds_ang": ["Zn 2.629", "Zn 2.629", "Zn 2.629", "Zn 2.629"], "the_replaced_atom's_bonds_ang": ["Zn 2.334", "Zn 2.334", "Zn 2.334", "Zn 2.334"], "atoms_near_the_dopant_ang": ["Br 0.000 0.000 0.000", "Zn 1.518 -1.518 1.518", "Zn 1.518 1.518 -1.518", "Zn -1.518 -1.518 -1.518", "Zn -1.518 1.518 1.518", "S 0.016 2.716 2.716", "S -2.716 -0.016 2.716", "S -2.716 2.716 -0.016", "S 2.716 2.716 0.016", "S -2.716 -2.716 0.016", "S 2.716 0.016 2.716", "S -0.016 -2.716 2.716", "S -2.716 0.016 -2.716", "S -0.016 2.716 -2.716", "S 0.016 -2.716 -2.716", "S 2.716 -0.016 -2.716", "S 2.716 -2.716 -0.016"]}, "lattice_strain": {"method": "r²SCAN in VASP 6.6.1 (our patched build): the doped cell's stress, less the undoped cell's and corrected for the plane waves' cutoff and the forces left on its atoms, over the host's stiffness. This is the strain that would free the cell, to first order, averaged over the dopant's orientations. It includes the free carriers' own effect. The bands below are at the undoped lattice, and the gap's further change is the undoped host's under this strain, in r²SCAN.", "known_error": "Against measured lattices, for 17 dopants in Si, Ge, diamond, GaAs, GaSb and two oxides, the median error in the strain over the dopants' density was 0.25 Å³, or 9%, with every sign right, which passed our check. In those oxides, Nb's in SrTiO₃ was 1% too large, and Sn's in In₂O₃ 37% too small. It has no layered host.", "mean_linear_strain_percent": 0.286, "linear_strain_over_the_dopants'_density_ang3": 7.17, "gap's_further_change_eV": -0.04}, "bands": {"method": "Each method is a self-consistent run in VASP 6.6.1 (our patched build) on the structure above, with a Gaussian smearing of 0.08 eV and no spin–orbit coupling. Our own script unfolds its orbitals by projecting them on the host's Bloch states. A doped cell's band edge is where most of the weight of the host's edge state has gone, so the dopant's own states may lie in the gap beyond it. Where the dopant splits degenerate states, an edge or valley is the mean of those that fold onto one k-point of the cell. Changes are from the same cell with no dopant, and an edge's own shift is against the mean potential at the cores of the host's atoms beyond the dopant's neighbours. A share on an atom is that of the weight within all the atoms' spheres. Carriers count as free where over half of their orbital (or 35%, if that gives a whole number of them) lies on the host's few states nearest the edge, or nearly all on its nearest dozen, and the edge itself holds some. Two filled orbitals that share one such state evenly count as one. The plane waves reach 430 eV, with the PAW files Br_GW, S_GW and Zn_GW. The undoped host's Fermi surface for that many carriers comes from fine k-meshes of its primitive cell, in the same method, at 0 K, and gives the rigid bands' values. The unfolded band's shift and slope at one pair of k-points then give the values with the dopant, and those with the same carriers in a uniform background in its place. Those points lie away from the array's Bragg planes, on HSE06's surface for the nearest of 0.5, 1, 2 or 3 carriers in the cell. An ordered array also slows an orbital just by mixing in the host's states that it folds nearby, as a random alloy wouldn't. So the slope is divided by that which the same mixture of up to 14 of the nearest would have in the rigid bands. The Fermi level and the edges keep the array's repulsion between those states, except among nearly level ones, whose mean is taken. The optical mass is ne²/ε₀ωp², with ωp unscreened, so a measured plasma edge lies lower by about √ε∞. It has no enhancement by phonons. None of these functionals has the carriers' dynamical screening, which narrows a real doped crystal's gap, and only the hybrid has part of their exchange. The absorption edge is the lowest vertical transition that the carriers don't block, whether or not it's allowed, with no excitons or band tails. The band that holds no carriers is taken to shift as its edge does. The array folds host states near the conduction edge onto each other, and the dopant's self-consistent potential mixes them. The scattering potential is the root-mean-square matrix element between those that first become nearly level, about 0.81 eV from the edge and 0.51 Å⁻¹ apart, times the cell's volume. Where a second band is nearly level at the same wavevector, the mean includes the element with it too, which may be zero by symmetry. In the Born approximation the rate of scattering between them goes as its square. It isn't a mobility, and says nothing of scattering between other states. It's left out where the dopant mixes them strongly with further levels.", "known_error": "The masses missed our check against measured plasma energies: for 10 pairs of host and dopant, HSE06's median error was 32%, and the meta-GGAs' 19 to 34%. In HSE06, Mo in In₂O₃ got no mass, and counts as a miss. P in Ge was within 1%, Sn in In₂O₃ about 10% too light, C in GaAs 45% too heavy, and Nb in SrTiO₃ 65% too light. Two labs' masses for Al in ZnO themselves differ by a factor of 1.8. The rise of the absorption edge, or of the Fermi level over the valence edge, missed our check: for 10 donors in oxides and GaN, HSE06's was always above the measured one, by a median of 0.24 eV, or 82%, and the meta-GGAs' by 0.23 to 0.29 eV. It had the right order in 39 of the 41 pairs of one lab's samples that differ by over 0.05 eV. The gap's narrowing by carriers missed our check: for Si in β-Ga₂O₃ and Zn in GaAs, HSE06 gave only about 12% of that inferred from measurements, and the meta-GGAs about 5%. In our tests on F in ZnO and Al in Si, a cutoff of 620 eV with finer grids moved the meta-GGAs' change of gap, Fermi level and mass by at most 1%. For Al in 54 atoms of Si, a finer k-mesh moved HSE06's by 3%, 1% and under 1%. The array's shape matters. For 147 dopants in two shapes of cell, scaled to one concentration, r²SCAN's change of gap differed by a median of 0.012 eV (28% of it), and for one in ten by over 0.04 eV, or more than its own size. Between two shapes of cell, for 120 donors and acceptors in r²SCAN, the dopant's effect on the Fermi level differed by a median of 0.006 eV (2% of its depth), and for one in ten by over 0.04 eV (9%). Its effect on the mass differed by under 4% of the mass for nine in ten.", "r²SCAN, a meta-GGA": {"k_mesh": "3×3×3, through Γ", "spin": "It was run without spin.", "outcome": "Each dopant gives 1 free electron to the host's conduction band, or 4.0×10²⁰ cm⁻³.", "undoped_gap_eV": 2.704, "gap_change_eV": -0.017, "conduction_edge": {"shift_eV": -0.038, "weight_kept_percent": 99, "on_the_dopant_percent": 0.7}, "valence_edge": {"shift_eV": -0.02, "weight_kept_percent": 97, "on_the_dopant_percent": 0.3}, "free_electrons": {"with_the_dopant": {"fermi_level_above_the_conduction_edge_eV": 0.727, "fermi_level_above_the_valence_edge_eV": 3.413, "absorption_edge's_rise_eV": 0.77, "optical_mass_in_electron_masses": 0.361, "unscreened_plasma_energy_eV": 1.24}, "undoped_in_a_uniform_background": {"gap_change_eV": -0.009, "fermi_level_above_the_conduction_edge_eV": 0.733, "absorption_edge's_rise_eV": 0.785, "optical_mass_in_electron_masses": 0.358, "unscreened_plasma_energy_eV": 1.24}, "undoped_with_rigid_bands": {"fermi_level_above_the_conduction_edge_eV": 0.732, "absorption_edge's_rise_eV": 0.792, "optical_mass_in_electron_masses": 0.358, "unscreened_plasma_energy_eV": 1.24, "states_at_the_fermi_level_per_eV_cm3": 1.1e+21}, "rigid_bands'_change_with_spin_orbit_coupling": {"fermi_level's_depth_eV": 0.0, "optical_mass_percent": 0}}, "band_at_the_fermi_surface": {"slope_over_the_undoped_band's": 0.99, "with_only_the_seven_nearest_put_down_to_the_array": 0.99, "with_the_array's_own_slowing": 0.99, "weight_kept_percent": 98, "on_the_dopant_percent": 1.0, "mostly_in_its_shell": "s", "on_the_replaced_atom_when_undoped_percent": 0.9}, "scattering_potential_for_electrons_eV_ang3": 67.0}, "TASK, a meta-GGA made for band gaps": {"k_mesh": "3×3×3, through Γ", "spin": "It was run without spin.", "outcome": "Each dopant gives 1 free electron to the host's conduction band, or 4.0×10²⁰ cm⁻³.", "undoped_gap_eV": 3.822, "gap_change_eV": -0.043, "conduction_edge": {"shift_eV": -0.063, "weight_kept_percent": 99, "on_the_dopant_percent": 0.7}, "valence_edge": {"shift_eV": -0.021, "weight_kept_percent": 97, "on_the_dopant_percent": 0.3}, "free_electrons": {"with_the_dopant": {"fermi_level_above_the_conduction_edge_eV": 0.631, "fermi_level_above_the_valence_edge_eV": 4.411, "absorption_edge's_rise_eV": 0.652, "optical_mass_in_electron_masses": 0.401, "unscreened_plasma_energy_eV": 1.17}, "undoped_in_a_uniform_background": {"gap_change_eV": -0.028, "fermi_level_above_the_conduction_edge_eV": 0.641, "absorption_edge's_rise_eV": 0.677, "optical_mass_in_electron_masses": 0.396, "unscreened_plasma_energy_eV": 1.18}, "undoped_with_rigid_bands": {"fermi_level_above_the_conduction_edge_eV": 0.638, "absorption_edge's_rise_eV": 0.701, "optical_mass_in_electron_masses": 0.398, "unscreened_plasma_energy_eV": 1.18, "states_at_the_fermi_level_per_eV_cm3": 1.2e+21}}, "band_at_the_fermi_surface": {"slope_over_the_undoped_band's": 0.99, "with_only_the_seven_nearest_put_down_to_the_array": 0.99, "with_the_array's_own_slowing": 0.97, "weight_kept_percent": 96, "on_the_dopant_percent": 1.0, "mostly_in_its_shell": "s", "on_the_replaced_atom_when_undoped_percent": 0.9}, "scattering_potential_for_electrons_eV_ang3": 86.0}, "LAK, a meta-GGA made for gaps and bonding": {"k_mesh": "3×3×3, through Γ", "spin": "It was run without spin.", "outcome": "Each dopant gives 1 free electron to the host's conduction band, or 4.0×10²⁰ cm⁻³.", "undoped_gap_eV": 3.191, "gap_change_eV": -0.016, "conduction_edge": {"shift_eV": -0.036, "weight_kept_percent": 99, "on_the_dopant_percent": 0.8}, "valence_edge": {"shift_eV": -0.02, "weight_kept_percent": 97, "on_the_dopant_percent": 0.3}, "free_electrons": {"with_the_dopant": {"fermi_level_above_the_conduction_edge_eV": 0.672, "fermi_level_above_the_valence_edge_eV": 3.847, "absorption_edge's_rise_eV": 0.717, "optical_mass_in_electron_masses": 0.378, "unscreened_plasma_energy_eV": 1.21}, "undoped_in_a_uniform_background": {"gap_change_eV": -0.001, "fermi_level_above_the_conduction_edge_eV": 0.68, "absorption_edge's_rise_eV": 0.739, "optical_mass_in_electron_masses": 0.374, "unscreened_plasma_energy_eV": 1.21}, "undoped_with_rigid_bands": {"fermi_level_above_the_conduction_edge_eV": 0.68, "absorption_edge's_rise_eV": 0.74, "optical_mass_in_electron_masses": 0.374, "unscreened_plasma_energy_eV": 1.21, "states_at_the_fermi_level_per_eV_cm3": 1.2e+21}}, "band_at_the_fermi_surface": {"slope_over_the_undoped_band's": 0.99, "with_only_the_seven_nearest_put_down_to_the_array": 0.99, "with_the_array's_own_slowing": 0.98, "weight_kept_percent": 97, "on_the_dopant_percent": 1.1, "mostly_in_its_shell": "s", "on_the_replaced_atom_when_undoped_percent": 0.9}, "scattering_potential_for_electrons_eV_ang3": 83.0}, "no_result": {"HSE06": "It wasn't run in this cell."}, "agreement": "The methods agree on the number of free carriers. At the undoped lattice the gap narrows in r²SCAN, TASK and LAK. Against the rigid bands', the optical mass changes by no more than 8% in r²SCAN, TASK and LAK."}, "run_times": ["PBEsol relaxation of a doped cell in VASP, 6 runs (64 atoms): 480 to 761 s each on 8 vCPUs (AMD EPYC, Intel Xeon).", "r²SCAN relaxation of a doped cell in VASP, 3 runs (64 to 128 atoms): 700 to 6,353 s each on 32 vCPUs (AMD EPYC, Intel Xeon).", "r²SCAN bands of the doped cell in VASP (128 atoms): 2,115 s on 32 vCPUs (AMD EPYC).", "r²SCAN bands of the undoped cell in VASP (128 atoms): 1,905 s on 32 vCPUs (Intel Xeon).", "r²SCAN bands of the undoped cell with carriers in a uniform background in VASP (128 atoms): 2,228 s on 32 vCPUs (AMD EPYC).", "TASK bands of the doped cell in VASP (128 atoms): 2,526 s on 32 vCPUs (Intel Xeon).", "TASK bands of the undoped cell in VASP (128 atoms): 2,257 s on 32 vCPUs (AMD EPYC).", "TASK bands of the undoped cell with carriers in a uniform background in VASP (128 atoms): 2,874 s on 32 vCPUs (AMD EPYC).", "LAK bands of the doped cell in VASP (128 atoms): 2,008 s on 32 vCPUs (Intel Xeon).", "LAK bands of the undoped cell in VASP (128 atoms): 2,827 s on 32 vCPUs (AMD EPYC).", "LAK bands of the undoped cell with carriers in a uniform background in VASP (128 atoms): 2,150 s on 32 vCPUs (Intel Xeon).", "r²SCAN stress of the doped cell in VASP (128 atoms): 3,951 s on 32 vCPUs (AMD EPYC).", "r²SCAN stress of the undoped cell in VASP (128 atoms): 3,055 s on 32 vCPUs (Intel Xeon)."]}